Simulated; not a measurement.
{"reaction": "ScCp2(SiMe3) → ScCp2 + SiMe3", "what": "Loss of SiMe3 from bis(cyclopentadienyl)(trimethylsilyl)scandium as a radical, in the gas", "ligands": {"Cp": "cyclopentadienyl", "SiMe3": "trimethylsilyl"}, "about": "Each species is calculated as one uncharged molecule in vacuum, in its lowest form found, whatever its form in a real solid, liquid or vapour. Molecules are chosen to fill series, and some have never been made.", "series": ["Loss of SiMe3 from MCp2(SiMe3) as a radical, in the gas", "Loss of X from ScCp2X as a radical, in the gas", "Loss of SiMe3 from Sc(SiMe3)Z2 as a radical, in the gas"], "method": {"program": "The DFT code, in Gaussian basis sets, with all electrons and scalar relativity (X2C).", "structures": "Shapes, conformers and spins were searched with the learned potential OrbMol-v2. The lowest few of each spin were then relaxed in PBE0-D3(BJ), which also gave the harmonic vibrations. That used x2c-TZVPPall on C and H, and the energies' basis on other atoms.", "energies": "Single points on those structures, each with a search for lower electronic states, in x2c-TZVPPall (quadruple zeta from K on) with added diffuse functions, and with no counterpoise correction. Open shells are unrestricted, and so is a singlet where that lowers it. Each species has the spin that is lowest in ωB97M-V, which is the main method. ωB97M(2) is a double hybrid. Its second-order term can fail badly for a partly filled d shell, above all in the first row.", "CCSD(T)": "On restricted Hartree–Fock orbitals, in x2c-TZVPPall, plus MP2's change on going to x2c-QZVPPall with added diffuse functions. Hf to Hg instead have cc-pwCVTZ-PP and cc-pwCVQZ-PP, with core potentials. The valence is correlated, with any shells just under it, and the rest is frozen. It isn't extrapolated to a complete basis.", "thermal_terms": "An ideal gas at 1 bar, of rigid rotors with PBE0-D3(BJ)'s unscaled harmonic vibrations. The entropy of modes under about 100 cm⁻¹ is damped by Grimme's formula. Only one conformer counts, so entropies and free energies of floppy molecules are rough. All the methods share these terms, and the spin–orbit shift.", "charges_and_bond_orders": "Intrinsic charges and spin populations come from the DFT code's own form of intrinsic atomic orbitals, and bond orders are Wiberg–Mayer indices in similar orbitals.", "spin_orbit_coupling": "Only degenerate radicals' first-order lowering is counted, from their PBE0 orbitals, or for a free atom from the DFT code's built-in PBE atom."}, "check_against_measurements": "This reaction counts as unchecked, as the check had too few cases like it. On 30 measured transition metals' bond enthalpies (nearly all to F, Cl or methyl, and none of them to Zr or Hf), ωB97M-V is off by a mean of 18 kJ/mol (4.8%), and passes the marks that were set beforehand.", "check_of_the_search": "Of 139 random reactions that were searched again, with 2.5 times the effort and other random starts, 0 of 263 species and 2 of 32 saddles came out over 4 kJ/mol lower. The largest fall in a barrier was 41 kJ/mol (13%). The reaction enthalpies moved by a mean of 0.1 kJ/mol (0.04%). That leaves out 1 whose repeat hadn't ended.", "products_less_reactants": {"enthalpy_at_298_K_kJ_per_mol": {"ωB97M-V": 221.8, "PBE0-D3(BJ)": 211.1, "r²SCAN-D4": 203.1, "ωB97M(2)": 231.9, "CCSD(T)": 237.3}, "agreement": "The 5 values agree on its sign. They span 34 kJ/mol, or 15% of ωB97M-V's.", "its_parts_kJ_per_mol": {"ωB97M-V electronic energy": 231.7, "spin–orbit shift": -0.6, "PBE0-D3(BJ) zero-point energy": -11.0, "heating to 298 K": 1.7}, "PBE0-D3(BJ)_entropy_at_298_K_J_per_mol_K": 190, "ωB97M-V_Gibbs_energy_at_1_bar_kJ_per_mol": {"298 K": 165, "500 K": 126, "700 K": 87}, "D3(BJ)_dispersion's_part_of_PBE0's_value_kJ_per_mol": 28.5}, "the_broken_bond_in_PBE0-D3(BJ)": {"ligand": "SiMe3", "distances_Å": {"Sc–Si": 2.746}, "bond_order": 0.72, "relaxed_force_constant_N_per_m": 92, "ligand's_intrinsic_charge_e": -0.38, "ligand's_Bader_charge_e": -0.54, "electronic_energy_to_part_the_unrelaxed_fragments_kJ_per_mol": 245, "their_relaxation_afterwards_kJ_per_mol": {"the rest": -12, "the ligand": -13}}, "ceilings_on_the_rate": {"method": "A rough ceiling, as no path was searched: the equilibrium constant, times the rate at which the two products would rejoin if every collision of hard spheres 5 Å across did so, and at most kT/h. A barrier to rejoining, a change of spin or the need to line up makes the real rate lower, perhaps by powers of ten. It's the forward rate alone, in the high-pressure limit, so a small molecule at a reactor's pressure can be far slower, and a surface far faster. The rates aren't checked against measurements, and an error of 10 kJ/mol changes one 8-fold at 300 °C. The methods share their entropies, whose error can be tenfold too, and isn't in the spread.", "200 °C": {"log10_of_the_rate_per_s": {"ωB97M-V": -4.7, "PBE0-D3(BJ)": -3.5, "r²SCAN-D4": -2.7, "ωB97M(2)": -5.8, "CCSD(T)": -6.4}, "spread_across_methods_in_powers_of_ten": 3.8, "in_ωB97M-V": {"set_by": "the products' parting", "ΔH_kJ_per_mol": 220, "log10_of_the_prefactor_of_exp(−ΔH/RT)_per_s": 19.6}}, "300 °C": {"log10_of_the_rate_per_s": {"ωB97M-V": -0.5, "PBE0-D3(BJ)": 0.5, "r²SCAN-D4": 1.2, "ωB97M(2)": -1.4, "CCSD(T)": -1.9}, "spread_across_methods_in_powers_of_ten": 3.1, "in_ωB97M-V": {"set_by": "the products' parting", "ΔH_kJ_per_mol": 219, "log10_of_the_prefactor_of_exp(−ΔH/RT)_per_s": 19.5}}, "400 °C": {"log10_of_the_rate_per_s": {"ωB97M-V": 2.5, "PBE0-D3(BJ)": 3.3, "r²SCAN-D4": 3.9, "ωB97M(2)": 1.7, "CCSD(T)": 1.3}, "spread_across_methods_in_powers_of_ten": 2.7, "in_ωB97M-V": {"set_by": "the products' parting", "ΔH_kJ_per_mol": 218, "log10_of_the_prefactor_of_exp(−ΔH/RT)_per_s": 19.4}}}, "species": [{"species": "ScCp2(SiMe3)", "name": "bis(cyclopentadienyl)(trimethylsilyl)scandium", "formula": "C13H19ScSi", "spin": "singlet", "starts_relaxed": {"by the learned potential": 32, "by DFT, until clearly higher": 1}, "in_PBE0-D3(BJ)": {"bonds_to_the_centre": [{"ligand": "Cp", "count": 2, "binds": "by 5 of its 5 possible donor atoms", "distances_Å": {"Sc–C": [2.445, 2.453, 2.453, 2.461, 2.463]}, "sum_of_those_bonds'_orders": 1.04, "ligand's_intrinsic_charge_e": -0.4}, {"ligand": "SiMe3", "count": 1, "distances_Å": {"Sc–Si": 2.746}, "bond_order": 0.72, "relaxed_force_constant_N_per_m": 92, "ligand's_intrinsic_charge_e": -0.38}], "angles_degrees": {"Cp–Sc–Cp": [142], "Cp–Sc–Si": [108, 110]}, "centre's_charge_e": {"intrinsic": 1.19, "Bader": 1.73}, "dipole_moment_D": 3.07, "highest_filled_level_eV": -5.26, "orbital_gap_eV": 3.71, "zero_point_energy_kJ_per_mol": 733.4, "entropy_at_298_K_J_per_mol_K": 568, "strongest_harmonic_infrared_bands_[cm⁻¹,km/mol]": [[811, 363], [852, 151], [1041, 59], [3024, 82], [3102, 71]], "atoms_Å": "Sc 0.000 0.000 0.000; C -0.446 1.838 1.575; C -0.072 0.717 2.344; C -1.065 -0.273 2.184; C -2.054 0.242 1.320; C -1.671 1.545 0.942; H 0.110 2.758 1.474; H 0.818 0.630 2.950; H -1.072 -1.246 2.650; H -2.950 -0.274 1.005; H -2.209 2.205 0.280; C 1.550 -1.148 -1.520; C 2.049 -1.326 -0.211; C 1.127 -2.114 0.508; C 0.058 -2.428 -0.358; C 0.320 -1.832 -1.607; H 2.032 -0.604 -2.316; H 2.975 -0.923 0.173; H 1.225 -2.427 1.536; H -0.808 -3.021 -0.103; H -0.315 -1.872 -2.480; C -0.710 3.500 -1.806; Si 0.345 1.922 -1.930; C 2.142 2.559 -1.861; C 0.087 1.345 -3.726; H -0.413 4.227 -2.568; H -1.772 3.284 -1.955; H -0.607 3.984 -0.831; H 2.315 3.316 -2.633; H 2.363 3.020 -0.894; H 2.870 1.758 -2.014; H 0.713 0.487 -3.982; H -0.952 1.054 -3.899; H 0.326 2.149 -4.430"}}, {"species": "ScCp2", "name": "bis(cyclopentadienyl)scandium", "formula": "C10H10Sc", "spin": "doublet", "⟨S²⟩_in_ωB97M-V": 0.751, "starts_relaxed": {"by the learned potential": 32, "by DFT, until clearly higher": 2}, "in_PBE0-D3(BJ)": {"bonds_to_the_centre": [{"ligand": "Cp", "count": 2, "binds": "by 5 of its 5 possible donor atoms", "distances_Å": {"Sc–C": [2.399, 2.401, 2.453, 2.457, 2.49]}, "sum_of_those_bonds'_orders": 1.05, "ligand's_intrinsic_charge_e": -0.58}], "angles_degrees": {"Cp–Sc–Cp": [179]}, "centre's_charge_e": {"intrinsic": 1.16, "Bader": 1.52}, "centre's_intrinsic_spin_population": 0.86, "dipole_moment_D": 0.36, "highest_filled_level_eV": -3.63, "orbital_gap_eV": 2.68, "zero_point_energy_kJ_per_mol": 435.0, "entropy_at_298_K_J_per_mol_K": 422, "strongest_harmonic_infrared_bands_[cm⁻¹,km/mol]": [[394, 21], [748, 80], [790, 176], [1004, 65], [1029, 53]], "atoms_Å": "Sc 0.000 0.000 0.000; C -1.691 0.811 1.496; C -2.271 -0.244 0.739; C -1.635 -1.451 1.122; C -0.672 -1.145 2.106; C -0.701 0.245 2.338; H -1.988 1.849 1.474; H -3.087 -0.151 0.038; H -1.858 -2.436 0.740; H -0.018 -1.855 2.593; H -0.088 0.781 3.047; C 0.988 1.532 -1.558; C 2.082 0.999 -0.831; C 2.183 -0.373 -1.136; C 1.160 -0.701 -2.049; C 0.415 0.475 -2.316; H 0.682 2.568 -1.576; H 2.735 1.550 -0.170; H 2.915 -1.058 -0.733; H 0.986 -1.676 -2.480; H -0.405 0.562 -3.012"}}, {"species": "SiMe3", "name": "trimethylsilyl radical", "formula": "C3H9Si", "smiles": "C[Si](C)C", "spin": "doublet", "⟨S²⟩_in_ωB97M-V": 0.751}], "run_times": ["search over shapes, conformers and spins, with the learned potential OrbMol-v2, 3 runs (13 to 34 atoms): 19 to 229 s each on 4 vCPUs (AMD EPYC).", "PBE0-D3(BJ) relaxations and vibrations, in the DFT code (34 atoms): 505 s on 16 vCPUs (AMD EPYC).", "single points in four functionals, with PBE0's charges and bond orders, in the DFT code (34 atoms): 451 s on 16 vCPUs (AMD EPYC).", "PBE0-D3(BJ) relaxations and vibrations, in the DFT code (21 atoms): 555 s on 8 vCPUs (AMD EPYC).", "single points in four functionals, with PBE0's charges and bond orders, in the DFT code (21 atoms): 391 s on 8 vCPUs (AMD EPYC).", "PBE0-D3(BJ) relaxations and vibrations, in the DFT code (13 atoms): 36 s on 4 vCPUs (AMD EPYC).", "single points in four functionals, with PBE0's charges and bond orders, in the DFT code (13 atoms): 38 s on 4 vCPUs (AMD EPYC).", "CCSD(T) in a triple-zeta basis, and MP2 in a quadruple-zeta one, in the DFT code, 2 runs (21 to 34 atoms): 118 to 139 s each on one H200.", "CCSD(T) in a triple-zeta basis, and MP2 in a quadruple-zeta one, in the DFT code (13 atoms): 49 s on 16 vCPUs (AMD EPYC).", "PBE0-D3(BJ) single points of the two unrelaxed fragments, in the DFT code (21 atoms): 47 s on 8 vCPUs (AMD EPYC)."]}